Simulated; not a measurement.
{"formula": "Ca4Pt", "space_group": "Pm-3m", "property": "orbital make-up of the electronic states", "method": {"name": "r²SCAN, with Löwdin's projections of the states", "program": "our DFT code", "known_error": "In our tests on 61 crystals, our DFT code and VASP agreed within 0.05 eV on a centre and 1 point on a share nine times in ten, but another choice of orbitals often changes a share by 10 to 60% of itself, and typically moves a centre by 0.1 eV, or by 0.3 for an early metal's d and 0.7 for a metal's p."}, "notes": ["Our DFT code projects the states on free atoms' orbitals, made orthogonal by Löwdin's method, and our own script averages over energy, so counts and shares are approximate.", "A shell's centre is the mean energy of the middle 80% of its filled states, over all its element's atoms, and its marks are the means around their 10% and 90% points. Its count includes its share of the bonds, so a formally empty shell has one too.", "Energies are from the Fermi level, and states are counted down to −12 eV. A shell may have gaps between its marks, so its centre is a mean and needn't be a level. Weight in a distant band can pull a mark far out, and the centre too.", "Densities of states are of both spins, and are converged to about 5%, except beside narrow peaks and in dips. Those at the Fermi level are averaged over about 0.1 eV, so beside a steep edge they take in its tail.", "The rest of the states lies in shells that aren't named, such as most elements' outer s, or in no orbital, as between the atoms. Most metals' empty p shells aren't projected on, so their neighbours' counts and shares take in part of that weight.", "The empty d shell of Ca is projected on for the shares, and not for the counts.", "The d shell of Ca is wide enough to take in part of the neighbours' states, so its weight at the Fermi level can be too high.", "These states are calculated without spin–orbit coupling, which would split Pt 5d."], "caution": "The crystal's structure or ground state is in some doubt; see the notes after the results.", "structure": {"cell": {"a": 5.658}, "sites": [["Ca", "1a", 0, 0, 0], ["Ca", "3c", 0, 0.5, 0.5], ["Pt", "1b", 0.5, 0.5, 0.5]], "relaxed_in": "r²SCAN", "starting_structure": "a calculated one from the Alexandria database"}, "values": {"filled_shells": {"Pt 5d": {"electrons_per_atom": 9.6, "centre_eV": -3.2, "lower_mark_eV": -3.4, "upper_mark_eV": -2.9}}, "states_at_the_fermi_level_per_eV_per_atom": 0.61, "mean_states_per_eV_per_atom_in_ranges_from_the_fermi_level": {"−1.5 to 0 eV": 0.53, "−0.3 to 0 eV": 0.66, "0 to 0.3 eV": 0.51, "0 to 1.5 eV": 1.02}, "shares_at_the_fermi_level_percent": {"Ca 3d": 65, "Pt 5d": 2, "the rest": 33}, "states_at_the_fermi_level_per_eV_per_atom_of_its_element": {"Ca 3d": 0.49, "Pt 5d": 0.068}}, "ground_state": {"method": "r²SCAN", "program": "our DFT code", "energy_above_hull_meV_per_atom": 45, "magnetic_order": "none"}, "notes_on_the_results": {"notes": ["Within 1.5 eV of the Fermi level the density of states, per eV and atom and averaged over about 0.1 eV, is highest (1.54) at the upper end of that range. Within 1.5 eV of the Fermi level it is lowest (0.24) at the lower end of that range.", "The remaining notes are on the crystal's structure and ground state.", "Another structure of this formula, one from Alexandria in space group Cmce, lies 19 meV per atom below the crystal."]}, "run_times": {"this_property": ["Our DFT code, r²SCAN single point with density of states, 2 runs (5 atoms, 7×7×7 k-mesh, 12×12×12 k-mesh for the density of states): 15 to 23 s each on 4 vCPUs (Intel Xeon).", "Of these, the runs added for the analysis of the shells (methods run: r²SCAN) used 60 vCPU-seconds.", "Of these, the runs added for the analysis of the Fermi level (methods run: r²SCAN) used 92 vCPU-seconds.", "A calculation may also rest on runs that weren't added for it."]}}